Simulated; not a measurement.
{"formula": "V2N", "space_group": "P-31m", "property": "optical response and colour of a metal", "method": {"name": "r²SCAN", "program": "dft", "known_error": "In our tests on 21 metals, its reflectance near 633 nm missed the measured one by 4 percentage points in the median, but by 19 to 28 in copper, TiN and AuAl₂, and in an earlier test by 38 in VN."}, "notes": ["The spectrum is that of independent particles, without local fields or spin–orbit coupling. The free electrons' damping isn't calculated, but taken as 0.1 eV. The transitions between bands are smeared by 0.1 eV, and their lifetimes, which would smooth peaks and dips, are left out.", "A reflectance is a flat surface's at normal incidence, and the colour is that of its mirror reflection in daylight. They and ε are means over polarisations. The film is free-standing and has that mean ε, and the sunlight is AM1.5G. The sphere is far smaller than the wavelength, and a value for a range is a mean over photon energy.", "The lowest plasmon is taken as the first energy at which ε₁ rises through zero with an ε₂ under 2, or under 5 if that zero is sharp. The strongest peak of energy loss can lie far higher. Over 8 eV ε₁ often grazes zero, so the plasmon can be many eV wide, and another zero could have counted. Its energy hasn't been tested against measurement."], "structure": {"cell": {"a": 4.874, "c": 4.519}, "sites": [["V", "6k", 0.3371, 0, 0.2455], ["N", "1a", 0, 0, 0], ["N", "2d", "1/3", "2/3", 0.5]], "relaxed_in": "r²SCAN", "starting_structure": "a calculated one from the Materials Project"}, "values": {"unscreened_plasma_energy_of_free_electrons_eV": 3.52, "least_unscreened_plasma_energy_over_polarisations_eV": 3.26, "polarisation_of_plasmon_and_onset": "along c", "lowest_plasmon_eV": 13.94, "interband_onset_eV": null, "reflectance_percent": {"450 nm": 55, "550 nm": 59, "633 nm": 59, "650 nm": 59}, "permittivity_at_633_nm": {"ε1": 4.2, "ε2": 31}, "interband_ε2": {"0.5 eV": 49, "0.75 eV": 52, "1 eV": 49, "1.25 eV": 40, "1.5 eV": 30, "2 eV": 31, "3 eV": 21, "5 eV": 8.2}, "colour_CIELAB": {"L*": 81, "a*": -1, "b*": 3, "C*": 3}, "sunlight_absorbed_by_an_opaque_piece_percent": 40, "daylight_through_a_10_nm_film_percent": 15, "width_of_hyperbolic_range_eV": 0.0, "absorption_of_a_small_sphere_in_water_um2_per_um3": {"400 to 700 nm": 11, "700 to 1350 nm": 3.8}, "mean_interband_ε2_from_800_to_2500_nm": 45}, "ground_state": {"method": "r²SCAN", "program": "dft", "energy_above_hull_meV_per_atom": 0, "magnetic_order": "none"}, "notes_on_the_results": {"notes": ["The free electrons' plasma energy is 3.52 eV (3.3 across c and 4.0 along c). The plasmon is given for light polarised along c, where the crystal conducts best. That polarisation's ε₁ first rises through zero at 0.53 eV, but with an ε₂ of 48 that is too damped to count as a plasmon. The lowest zero that is sharp, or has little loss, is the plasmon at 13.94 eV.", "Up to 8 eV, the mean ε₂ of the transitions between bands has local peaks of 54 at 0.7 eV and 8.5 at 6.3 eV. For light polarised along c, the ε₂ of the transitions between bands is already over 1 at 0.3 eV, the lowest energy that is looked at, so no onset is given. A clear window, in which it stays under 1 just above the plasmon, is looked for only where the plasmon lies under 5 eV.", "The absorption of a small sphere of it in water has no strong, clear peak between 0.5 and 5 eV, but rises to 65 μm² per μm³ by 5 eV. The sphere's plasmon needs ε₁ near −3.5 and a small ε₂.", "From 1.24 eV to 1.56 eV, ε₁ is negative for one polarisation and positive for another, and that is the widest of several such stretches. But to count as hyperbolic it has to be larger in size than ε₂ in both, and no such range is 0.05 eV wide. Within that stretch it comes nearest at 1.44 eV, where ε is −2.9 + 36i across c and 12 + 25i along c."]}, "run_times": {"this_property": ["r²SCAN single point with independent-particle optics (9 atoms, 768 k-points, 62 empty bands): 19 min on 4 vCPUs (AMD EPYC)."]}}